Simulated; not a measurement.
{"formula": "K2LaSmS4", "space_group": "P2/m", "property": "relaxed structure and formation energy", "method": {"name": "r²SCAN+rVV10", "program": "our DFT code"}, "notes": ["A learned potential took the relaxation's first steps, and DFT finished it. No distortion of lower symmetry was looked for, except any that an order of spins or orbitals brings, so the crystal may be unstable against one.", "The hull is built from a list of measured and predicted phases of these elements, in the same method. Most of those were relaxed by a learned potential and then loosely by DFT, which in a few left the potential's cell as it was.", "A label such as K1 counts that element's sites, in the structure's order.", "The formation energy is relative to bcc K, double hcp La, rhombohedral Sm and orthorhombic S₈.", "Our list of phases has no other structure of this formula, so none was compared.", "Sm is calculated as trivalent, with its 4f electrons held in the core, so their moment and levels are left out. Its PAW file is pslibrary's, regenerated with an added f projector that was set by agreement with VASP.", "Holding 4f in the core leaves false steps in formation energy from one lanthanide to the next. The energy above the hull mostly cancels these steps. A frozen 4f shell overstates the lanthanides' contraction. In our r²SCAN tests against measured cells, insulators' volumes were typically 2% too large with Pr or Nd and 1 to 2% too small with Dy to Tm, against 0.5% too large with Y, La or Lu. Sm's empty 4f level may really lie below the conduction band, and narrow the gap.", "The gap in r²SCAN+rVV10 is usually too narrow, unless a real 4f level lies inside it."], "structure": {"cell": {"a": 7.262, "b": 4.19, "c": 7.661, "beta": 108.39}, "sites": [["K", "1a", 0, 0, 0], ["K", "1e", 0.5, 0.5, 0], ["La", "1f", 0, 0.5, 0.5], ["Sm", "1g", 0.5, 0, 0.5], ["S", "2m", 0.2441, 0, 0.7113], ["S", "2n", 0.2702, 0.5, 0.2911]], "relaxed_in": "r²SCAN+rVV10", "before_relaxation": {"source": "a calculated one from the Alexandria database", "space_group": "P2/m", "cell": {"a": 7.309, "b": 4.218, "c": 7.771, "beta": 108.24}, "sites": [["K", "1a", 0, 0, 0], ["K", "1e", 0.5, 0.5, 0], ["La", "1f", 0, 0.5, 0.5], ["Sm", "1g", 0.5, 0, 0.5], ["S", "2m", 0.2421, 0, 0.7074], ["S", "2n", 0.2707, 0.5, 0.2943]]}}, "values": {"formation_energy_eV_per_atom": -2.186, "energy_above_hull_meV_per_atom": 4, "band_gap_eV": 2.71, "gap_is_direct": false, "least_direct_gap_eV": 2.74, "density_g_per_cm3": 3.72, "volume_Å3_per_atom": 27.65, "magnetic_order_without_4f_moments": "none", "dimensions_of_bonding": 3, "is_polar": false, "nearest_neighbours_Å": {"Sm–S": 2.82, "La–S": 2.89, "K–S": 3.18}, "neighbours": {"K1": "6 S (4 at 3.23 and 2 at 3.24 Å) [KS₆ octahedron, angles 81 to 99°]", "K2": "6 S at 3.18 Å [KS₆ octahedron, angles 80 to 100°]", "La": "6 S (4 at 2.89 and 2 at 2.90 Å) [LaS₆ octahedron, angles 85 to 95°]", "Sm": "6 S (2 at 2.82 and 4 at 2.84 Å) [SmS₆ octahedron, angles 85 to 95°]", "S1": "1 Sm at 2.82 Å, 2 La at 2.89 Å and 3 K (2 at 3.18 and 1 at 3.24 Å)", "S2": "2 Sm at 2.84 Å, 1 La at 2.90 Å and 3 K (1 at 3.18 and 2 at 3.23 Å)"}, "lowest_mixture_of_other_formulas": [{"formula": "KLaS2", "space_group": "R-3m", "share_of_atoms": 0.5, "formation_energy_eV_per_atom": -2.205, "structure_is_from": "the Materials Project"}, {"formula": "KSmS2", "space_group": "R-3m", "share_of_atoms": 0.5, "formation_energy_eV_per_atom": -2.176, "structure_is_from": "the Materials Project"}], "energy_above_that_mixture_meV_per_atom": 4}, "notes_on_the_results": {"notes": ["Through its 6 S, La shares edges with 2 La and 4 Sm. Through its 6 S, Sm shares edges with 4 La and 2 Sm. That count leaves out K.", "No moments survive from a start with parallel spins.", "The band gap is indirect, from Γ to the zone-boundary point k = (0.5, 0.5, −0.5). The least direct gap lies at Γ. Here k is in the reciprocal axes of the conventional cell."], "on_the_method": {"known_error": "On compounds with a large volume per atom in our tests, it missed measured formation enthalpies by 0.06 eV per atom and volumes by 1.7% on average. Its competing phases and elements may have used any of our builds. Put on one zero, their energies agreed within 0.13 meV per atom in nine of ten, but about one magnetic run in fifty ended in another state."}}, "run_times": {"relaxation_and_ground_state": ["The learned potential PET-OMat, first guess at the structure, which DFT may not use (8 atoms): 10 s on 4 vCPUs (AMD EPYC).", "Our DFT code, r²SCAN+rVV10 single point, 2 runs (8 atoms): 16 s (48 k-points, spin-polarised) and 27 s (168 k-points) on 4 vCPUs (Intel Xeon).", "Our DFT code, r²SCAN+rVV10 relaxation (8 atoms, 48 k-points, 5 steps): 28 s on 4 vCPUs (Intel Xeon).", "Our DFT code, r²SCAN+rVV10 single point with band energies (8 atoms, 48 k-points, bands at 111 k-points): 11 s on 16 vCPUs (Intel Xeon).", "Our DFT code, r²SCAN+rVV10 single point with band energies (8 atoms, 48 k-points, bands at 21 k-points): 14 s on 4 vCPUs (Intel Xeon).", "Together these used 9.3 vCPU-minutes."]}}